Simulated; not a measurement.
{"material": "amorphous Si₀.₈Nb₀.₂O₂.₁ on SiGe₃", "family": "amorphous insulators on silicon, germanium and other cubic channels", "design": {"channel": "SiGe3", "host": "Si", "guest": "Nb", "share": 0.2, "nitrogen": 0}, "what": "one cell of amorphous Si₀.₈Nb₀.₂O₂.₁", "formula": "Nb8O84Si32", "method": "Quenched from the melt with the learned potential PET-MAD, which also gave the vibrations, and relaxed with its cell in r²SCAN (our DFT code). The gap with vibrations is from one snapshot, so its difference from the gap at rest is noisy. A gap is at Γ. It passes over one filled level for every 20 anions, and up to as many empty ones that are spread over fewer than ten atoms. The optical permittivity is from r²SCAN in VASP.", "check_against_measurements": {"summary": "This method failed its check, against internal photoemission from one group on 12 channels and photoemission from seven groups on silicon. Between channels, a change in the insulator's conduction edge over the channel's valence edge was 0.68 eV off (root mean square), where 0.5 was allowed and predicting no change gives 0.70. A change of insulator was 0.69 eV off for electrons, against 0.64, and 0.87 for holes, against 0.92. Without silica, both were about twice as far off as predicting no change. Against internal photoemission, the conduction edges of insulators other than silica lay 0.5 eV too low on silicon, on average, and 0.5 eV too high on germanium. Barriers for holes were 0.7 eV too high on average, and Al₂O₃'s and HfO₂'s on silicon 0.9 to 2.3 eV too high. Nine of the alloy channels weren't compared, SiGe among them. The channel's gap, which the barrier for electrons subtracts, is unchecked, as are the density, the permittivity and the bonds.", "properties": {}}, "caveats": ["By our own rule, a cell is partly crystallised if its cations' strongest Bragg peak is over half a perfect crystal's. Glassy ones have 0.15 to 0.4 of it, and some lie between.", "The hybrid's gaps of these glasses can miss those of real films by about 2 eV either way. Silica's is 9.9 eV against a measured 8.9 (Afanas'ev and Stesmans, 2000)."], "quench_ps": 13.8, "partly_crystallised": false, "density_g_cm3": 2.751, "optical_permittivity_zz": 2.542, "gap_ev": {"r2scan": 4.292, "hse06": 5.45, "dielectric_dependent_pbe0": 7.651, "dielectric_dependent_pbe0_with_vibrations": 7.376}, "cations": {"Nb": {"anions_around": 5.125, "median_bond_angstrom": 1.92}, "Si": {"anions_around": 4.0, "median_bond_angstrom": 1.619}}, "largest_force_left_ev_angstrom": 0.064, "structure_from_learned_potential": {"lattice_angstrom": [[12.09, 0.0, 0.0], [0.0, 12.09, 0.0], [0.0, 0.0, 12.09]], "sites_fractional": [["O", 0.4147, 0.9192, 0.1673], ["O", 0.2042, 0.0156, 0.1748], ["O", 0.8034, 0.7548, 0.9867], ["Si", 0.0912, 0.511, 0.6131], ["O", 0.7315, 0.9598, 0.0044], ["Si", 0.0915, 0.071, 0.3739], ["Nb", 0.8722, 0.7586, 0.3569], ["O", 0.71, 0.7256, 0.3622], ["O", 0.1995, 0.5354, 0.2724], ["O", 0.8579, 0.0025, 0.6254], ["Si", 0.2783, 0.2408, 0.3382], ["Si", 0.6801, 0.2983, 0.9492], ["O", 0.4603, 0.069, 0.3283], ["Si", 0.0723, 0.876, 0.7781], ["O", 0.0171, 0.1629, 0.722], ["O", 0.7608, 0.3457, 0.0439], ["Nb", 0.4963, 0.4535, 0.8369], ["O", 0.8469, 0.7355, 0.5355], ["Nb", 0.2601, 0.8869, 0.1623], ["O", 0.2925, 0.2452, 0.9883], ["O", 0.4152, 0.5038, 0.2137], ["Si", 0.7616, 0.4579, 0.1212], ["Si", 0.7114, 0.9625, 0.1364], ["O", 0.0076, 0.4224, 0.3476], ["Si", 0.3593, 0.6615, 0.9668], ["Si", 0.2378, 0.2983, 0.0965], ["Si", 0.5058, 0.9742, 0.2483], ["O", 0.5098, 0.9926, 0.9385], ["O", 0.5462, 0.6758, 0.228], ["O", 0.8722, 0.7113, 0.2039], ["O", 0.5968, 0.5525, 0.7652], ["O", 0.1354, 0.991, 0.7491], ["Si", 0.5385, 0.1115, 0.8843], ["O", 0.8697, 0.8992, 0.3657], ["O", 0.5814, 0.6591, 0.5804], ["O", 0.545, 0.3301, 0.7464], ["O", 0.6106, 0.2219, 0.4], ["Si", 0.2909, 0.5312, 0.1702], ["O", 0.453, 0.5703, 0.9398], ["O", 0.8159, 0.02, 0.1932], ["O", 0.6063, 0.1152, 0.7619], ["O", 0.0012, 0.7102, 0.0372], ["Si", 0.2362, 0.6761, 0.7506], ["Si", 0.7369, 0.8511, 0.9262], ["Si", 0.1374, 0.4577, 0.3676], ["Si", 0.6249, 0.7745, 0.2749], ["O", 0.1446, 0.5118, 0.4898], ["Si", 0.3357, 0.7574, 0.5445], ["O", 0.6351, 0.4896, 0.1559], ["O", 0.2265, 0.1999, 0.7781], ["O", 0.9743, 0.5749, 0.6052], ["O", 0.7924, 0.3566, 0.4269], ["O", 0.5829, 0.3931, 0.9472], ["O", 0.211, 0.1291, 0.3641], ["O", 0.8621, 0.5603, 0.4166], ["Si", 0.1209, 0.1172, 0.7927], ["O", 0.4047, 0.7896, 0.9472], ["Si", 0.8597, 0.6002, 0.5467], ["Si", 0.8738, 0.4382, 0.3565], ["Si", 0.6689, 0.6188, 0.6755], ["O", 0.2119, 0.7888, 0.5094], ["O", 0.165, 0.7847, 0.7669], ["O", 0.4998, 0.0894, 0.5396], ["O", 0.7355, 0.2789, 0.8243], ["O", 0.3398, 0.7096, 0.6704], ["O", 0.1083, 0.2659, 0.0916], ["Nb", 0.4936, 0.5625, 0.4946], ["O", 0.942, 0.1333, 0.0685], ["O", 0.6024, 0.0296, 0.1745], ["O", 0.6593, 0.9044, 0.6023], ["O", 0.1058, 0.9448, 0.4114], ["O", 0.6727, 0.2578, 0.5975], ["O", 0.3069, 0.6431, 0.0918], ["Si", 0.4935, 0.1588, 0.4217], ["O", 0.7386, 0.7217, 0.7211], ["O", 0.8743, 0.2756, 0.6367], ["O", 0.792, 0.8983, 0.8127], ["Si", 0.1388, 0.8166, 0.3995], ["Si", 0.8742, 0.6811, 0.0735], ["O", 0.2188, 0.806, 0.2908], ["O", 0.9731, 0.8369, 0.6955], ["Nb", 0.5213, 0.9526, 0.6169], ["O", 0.6133, 0.1831, 0.9708], ["O", 0.4452, 0.4638, 0.5849], ["O", 0.6132, 0.8064, 0.8994], ["O", 0.2683, 0.6371, 0.873], ["O", 0.1799, 0.8318, 0.0373], ["Si", 0.0466, 0.8363, 0.0224], ["Nb", 0.9207, 0.1364, 0.5822], ["O", 0.7559, 0.5415, 0.6067], ["Si", 0.4964, 0.8685, 0.8878], ["Nb", 0.9466, 0.3436, 0.7649], ["Si", 0.3216, 0.2508, 0.8587], ["Si", 0.7215, 0.2507, 0.4716], ["O", 0.2058, 0.3449, 0.3753], ["O", 0.2511, 0.4318, 0.0906], ["O", 0.8273, 0.556, 0.0577], ["O", 0.9929, 0.9206, 0.1129], ["Si", 0.6435, 0.2448, 0.725], ["O", 0.3546, 0.379, 0.8314], ["O", 0.4238, 0.1664, 0.8483], ["Si", 0.9444, 0.0373, 0.1619], ["O", 0.8294, 0.4329, 0.2324], ["O", 0.0357, 0.1337, 0.4805], ["O", 0.0105, 0.0823, 0.2689], ["O", 0.5498, 0.8737, 0.327], ["O", 0.0328, 0.7377, 0.3879], ["Nb", 0.8206, 0.8514, 0.6673], ["O", 0.3915, 0.2446, 0.4115], ["O", 0.0185, 0.8811, 0.8999], ["O", 0.2998, 0.2525, 0.2061], ["O", 0.421, 0.8628, 0.5399], ["Si", 0.0315, 0.204, 0.0002], ["O", 0.3793, 0.6634, 0.4588], ["O", 0.6875, 0.8344, 0.1714], ["Si", 0.542, 0.5417, 0.2368], ["O", 0.4724, 0.9013, 0.7574], ["O", 0.9804, 0.293, 0.9144], ["O", 0.1724, 0.5777, 0.6923], ["O", 0.0983, 0.1142, 0.9247], ["O", 0.8086, 0.1499, 0.4705], ["O", 0.5632, 0.5033, 0.3649], ["O", 0.0691, 0.394, 0.6743], ["O", 0.8778, 0.4639, 0.7934]]}, "structure_after_r2scan": {"lattice_angstrom": [[12.397, -0.546, 0.018], [-0.546, 12.241, 0.026], [0.018, 0.026, 11.899]], "sites_fractional": [["O", 0.4205, 0.9194, 0.1681], ["O", 0.2264, 0.0322, 0.1519], ["O", 0.8026, 0.7671, 0.9845], ["Si", 0.0978, 0.512, 0.6025], ["O", 0.7354, 0.9641, 0.0051], ["Si", 0.0904, 0.0711, 0.3823], ["Nb", 0.8746, 0.77, 0.3627], ["O", 0.7127, 0.7444, 0.3712], ["O", 0.2078, 0.5202, 0.2587], ["O", 0.8664, 0.9974, 0.6133], ["Si", 0.2819, 0.2422, 0.341], ["Si", 0.6515, 0.3171, 0.9497], ["O", 0.4698, 0.0677, 0.326], ["Si", 0.0655, 0.8671, 0.7725], ["O", 0.0238, 0.158, 0.7087], ["O", 0.7303, 0.3617, 0.0499], ["Nb", 0.482, 0.4507, 0.8133], ["O", 0.8553, 0.7295, 0.5353], ["Nb", 0.2656, 0.9028, 0.1568], ["O", 0.2958, 0.2227, 0.9886], ["O", 0.4164, 0.4931, 0.2081], ["Si", 0.7477, 0.4657, 0.1344], ["Si", 0.7147, 0.9568, 0.1392], ["O", 0.0137, 0.4186, 0.3425], ["Si", 0.3566, 0.659, 0.9536], ["Si", 0.2442, 0.2847, 0.0909], ["Si", 0.5141, 0.9723, 0.2513], ["O", 0.516, 0.992, 0.9415], ["O", 0.544, 0.6666, 0.2566], ["O", 0.8622, 0.7322, 0.2055], ["O", 0.6151, 0.5344, 0.7639], ["O", 0.1274, 0.9838, 0.7384], ["Si", 0.5309, 0.1119, 0.8831], ["O", 0.8855, 0.9078, 0.3835], ["O", 0.5987, 0.6396, 0.5743], ["O", 0.5282, 0.3219, 0.7326], ["O", 0.6141, 0.2318, 0.3956], ["Si", 0.2992, 0.5166, 0.158], ["O", 0.4336, 0.5743, 0.8975], ["O", 0.8259, 0.9971, 0.2], ["O", 0.6003, 0.122, 0.7591], ["O", 0.9882, 0.7078, 0.0409], ["Si", 0.2264, 0.6834, 0.7495], ["Si", 0.738, 0.8582, 0.9249], ["Si", 0.145, 0.4484, 0.3606], ["Si", 0.6227, 0.7764, 0.2852], ["O", 0.1544, 0.513, 0.4792], ["Si", 0.3365, 0.7729, 0.5488], ["O", 0.6336, 0.4857, 0.1964], ["O", 0.2286, 0.1835, 0.7705], ["O", 0.99, 0.5774, 0.596], ["O", 0.8068, 0.3551, 0.4257], ["O", 0.5569, 0.4004, 0.94], ["O", 0.2112, 0.1297, 0.3701], ["O", 0.8744, 0.5599, 0.4112], ["Si", 0.1162, 0.1075, 0.782], ["O", 0.4102, 0.7871, 0.9458], ["Si", 0.8758, 0.5991, 0.5435], ["Si", 0.8854, 0.44, 0.3509], ["Si", 0.6834, 0.6053, 0.6735], ["O", 0.218, 0.7945, 0.5053], ["O", 0.1424, 0.7736, 0.7497], ["O", 0.5076, 0.0986, 0.539], ["O", 0.7119, 0.3025, 0.8277], ["O", 0.3323, 0.7346, 0.6797], ["O", 0.1157, 0.251, 0.087], ["Nb", 0.4746, 0.5657, 0.5195], ["O", 0.9437, 0.12, 0.0694], ["O", 0.618, 0.0268, 0.1814], ["O", 0.6612, 0.912, 0.6022], ["O", 0.1054, 0.9527, 0.4366], ["O", 0.6761, 0.2764, 0.597], ["O", 0.3192, 0.6289, 0.0828], ["Si", 0.4969, 0.1628, 0.418], ["O", 0.737, 0.7198, 0.7205], ["O", 0.8661, 0.2582, 0.6609], ["O", 0.7929, 0.9049, 0.8077], ["Si", 0.1382, 0.8315, 0.4058], ["Si", 0.8605, 0.6932, 0.0761], ["O", 0.2132, 0.8389, 0.2926], ["O", 0.96, 0.8334, 0.6963], ["Nb", 0.5328, 0.9655, 0.6187], ["O", 0.5918, 0.1947, 0.9727], ["O", 0.429, 0.4913, 0.642], ["O", 0.6142, 0.8119, 0.8987], ["O", 0.2495, 0.6539, 0.8774], ["O", 0.1778, 0.8272, 0.0435], ["Si", 0.0486, 0.8304, 0.0249], ["Nb", 0.916, 0.1378, 0.579], ["O", 0.7745, 0.5391, 0.6117], ["Si", 0.5034, 0.8697, 0.888], ["Nb", 0.9595, 0.3389, 0.7653], ["Si", 0.3225, 0.2296, 0.856], ["Si", 0.7228, 0.2552, 0.4723], ["O", 0.2115, 0.3418, 0.379], ["O", 0.2616, 0.417, 0.0748], ["O", 0.798, 0.5721, 0.0658], ["O", 0.9999, 0.916, 0.1115], ["Si", 0.6335, 0.2571, 0.7226], ["O", 0.35, 0.3584, 0.8293], ["O", 0.4151, 0.1457, 0.8434], ["Si", 0.9505, 0.0243, 0.1623], ["O", 0.8372, 0.4391, 0.2264], ["O", 0.0258, 0.1437, 0.4703], ["O", 0.0249, 0.0678, 0.266], ["O", 0.5508, 0.8731, 0.3314], ["O", 0.032, 0.7492, 0.3868], ["Nb", 0.8164, 0.85, 0.6633], ["O", 0.3974, 0.241, 0.4077], ["O", 0.0246, 0.8714, 0.8997], ["O", 0.3021, 0.2552, 0.2073], ["O", 0.4266, 0.8775, 0.5389], ["Si", 0.0333, 0.1916, 0.9959], ["O", 0.3827, 0.6728, 0.4776], ["O", 0.6737, 0.8291, 0.1681], ["Si", 0.5328, 0.534, 0.2594], ["O", 0.4823, 0.9035, 0.7566], ["O", 0.9863, 0.2815, 0.9141], ["O", 0.1823, 0.5748, 0.6858], ["O", 0.0882, 0.105, 0.9152], ["O", 0.795, 0.1521, 0.4792], ["O", 0.5235, 0.4918, 0.3914], ["O", 0.0687, 0.3912, 0.6559], ["O", 0.9037, 0.4571, 0.7971]]}, "run_times": ["r²SCAN and HSE06 on the channel's crystal in our DFT code (8 atoms): 227 s on 16 vCPUs (AMD EPYC).", "melt, quench and vibrations of the glass with PET-MAD, 6 runs (124 atoms): 2,899 to 3,081 s each on 4 vCPUs (AMD EPYC).", "r²SCAN relaxation of the glass in our DFT code, 6 runs (124 atoms): 140 to 520 s each on 16 vCPUs (AMD EPYC, Intel Xeon).", "levels of the glass in our DFT code, once with HSE06 and twice with dielectric-dependent PBE0, 6 runs (124 atoms): 265 to 949 s each on 16 vCPUs (AMD EPYC, Intel Xeon).", "melt and quench of the insulator on the channel with PET-MAD, 10 runs (228 atoms): 927 to 2,066 s each on 16 vCPUs (AMD EPYC).", "r²SCAN relaxation of the stack in our DFT code, 10 runs (228 atoms): 238 to 492 s each on 16 vCPUs (Intel Xeon)."]}